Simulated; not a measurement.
{"series": "The ions of Mo(NtBu)X2, in the gas", "what_changes": "the ligand X", "about": "These values are gathered from the members' own records, and the series may have further members that aren't given here. A pair of members is compared in the methods that have both. The methods disagree on it if two put it in opposite orders, each by more than any stated margin, and it's otherwise too close to tell if one is within that margin. Signs are counted likewise. A percentage is null where the mean size is within the margin. Agreement between methods doesn't show that they're right.", "quantities": [{"quantity": "the vertical ionisation energy, in eV", "methods_and_checks": ["Single points in PySCF, in a triple-zeta basis with diffuse functions (quadruple zeta for CCSD(T)), on ωB97X-D3(BJ) structures, with a shared spin–orbit shift and, unless the value is vertical, zero-point energy. A member may never have been made. The check that follows covers only the members that are marked as within it. On 24 measured vertical ionisation energies of transition metals' compounds (d⁰ and d¹⁰ halides and oxides, metallocenes and two carbonyls), ωB97M-V is off by a mean of 0.22 eV (2.3%), which passes the limit of 5% that was set beforehand, as do its trends."], "members": [{"member": "Mo(NtBu)H2 (X = H)", "note": "In the reference determinant of B2GP-PLYP-D3(BJ), Mo(NtBu)H2⁺ at the neutral's structure is a mixture of spins (⟨S²⟩ is 0.99, against 0.75 for a pure doublet), which makes B2GP-PLYP-D3(BJ) less sure.", "ωB97M-V": 8.22, "PBE0-D3(BJ)": 8.21, "r²SCAN-D4": 8.15, "B2GP-PLYP-D3(BJ)": 8.34, "CCSD(T)": 8.29}, {"member": "Mo(NtBu)Me2 (X = Me)", "note": "In the reference determinant of B2GP-PLYP-D3(BJ), Mo(NtBu)Me2⁺ at the neutral's structure is a mixture of spins (⟨S²⟩ is 0.98, against 0.75 for a pure doublet), which makes B2GP-PLYP-D3(BJ) less sure.", "ωB97M-V": 7.67, "PBE0-D3(BJ)": 7.62, "r²SCAN-D4": 7.49, "B2GP-PLYP-D3(BJ)": 7.77}, {"member": "Mo(NtBu)F2 (X = F)", "note": "In the reference determinant of B2GP-PLYP-D3(BJ), Mo(NtBu)F2⁺ at the neutral's structure is a mixture of spins (⟨S²⟩ is 0.97, against 0.75 for a pure doublet), which makes B2GP-PLYP-D3(BJ) less sure.", "ωB97M-V": 8.43, "PBE0-D3(BJ)": 8.38, "r²SCAN-D4": 8.12, "B2GP-PLYP-D3(BJ)": 8.37}, {"member": "Mo(NtBu)Cl2 (X = Cl)", "note": "In the reference determinant of B2GP-PLYP-D3(BJ), Mo(NtBu)Cl2⁺ at the neutral's structure is a mixture of spins (⟨S²⟩ is 0.96, against 0.75 for a pure doublet), which makes B2GP-PLYP-D3(BJ) less sure.", "ωB97M-V": 8.3, "PBE0-D3(BJ)": 8.15, "r²SCAN-D4": 7.9, "B2GP-PLYP-D3(BJ)": 8.1}, {"member": "Mo(NtBu)Br2 (X = Br)", "note": "In the reference determinant of B2GP-PLYP-D3(BJ), Mo(NtBu)Br2⁺ at the neutral's structure is a mixture of spins (⟨S²⟩ is 0.97, against 0.75 for a pure doublet), which makes B2GP-PLYP-D3(BJ) less sure.", "ωB97M-V": 8.18, "PBE0-D3(BJ)": 7.97, "r²SCAN-D4": 7.71, "B2GP-PLYP-D3(BJ)": 7.88}, {"member": "Mo(NtBu)(NH2)2 (X = NH2, amido)", "note": "The methods disagree on the spin of Mo(NtBu)(NH2)2: the triplet is lower in PBE0-D3(BJ) and r²SCAN-D4, by up to 0.17 eV. The relaxed Mo(NtBu)(NH2)2 is taken as the singlet in every method.", "ωB97M-V": 6.19, "PBE0-D3(BJ)": 5.9, "r²SCAN-D4": 5.75, "B2GP-PLYP-D3(BJ)": 6.04}, {"member": "Mo(NtBu)(NMe2)2 (X = NMe2, dimethylamido)", "note": "The methods disagree on the spin of Mo(NtBu)(NMe2)2: the triplet is lower in PBE0-D3(BJ), by up to 0.02 eV. The relaxed Mo(NtBu)(NMe2)2 is taken as the singlet in every method.", "ωB97M-V": 5.71, "PBE0-D3(BJ)": 5.39, "r²SCAN-D4": 5.26, "B2GP-PLYP-D3(BJ)": 5.5}, {"member": "Mo(NtBu)(OH)2 (X = OH, hydroxo)", "note": "The methods disagree on the spin of Mo(NtBu)(OH)2: the triplet is lower in PBE0-D3(BJ) and r²SCAN-D4, by up to 0.09 eV. The relaxed Mo(NtBu)(OH)2 is taken as the singlet in every method.", "ωB97M-V": 6.93, "PBE0-D3(BJ)": 6.68, "r²SCAN-D4": 6.54, "B2GP-PLYP-D3(BJ)": 6.85}], "agreement": {"margin": 0.05, "all methods": {"on_each_member's_sign": {"agree": 8, "disagree": 0}, "on_each_pair's_order": {"agree": 25, "disagree": 1, "too_close_to_tell": 2}}, "PBE0-D3(BJ) against ωB97M-V": {"on_each_member's_sign": {"agree": 8, "disagree": 0}, "on_each_pair's_order": {"agree": 26, "disagree": 1, "too_close_to_tell": 1}, "mean_difference": -0.166, "mean_absolute_difference_as_percent_of_the_mean_size": 2.2, "mean_absolute_difference_in_changes_between_members_as_percent_of_their_mean_size": 11.9}, "r²SCAN-D4 against ωB97M-V": {"on_each_member's_sign": {"agree": 8, "disagree": 0}, "on_each_pair's_order": {"agree": 25, "disagree": 1, "too_close_to_tell": 2}, "mean_difference": -0.339, "mean_absolute_difference_as_percent_of_the_mean_size": 4.5, "mean_absolute_difference_in_changes_between_members_as_percent_of_their_mean_size": 13.4}, "B2GP-PLYP-D3(BJ) against ωB97M-V": {"on_each_member's_sign": {"agree": 8, "disagree": 0}, "on_each_pair's_order": {"agree": 25, "disagree": 1, "too_close_to_tell": 2}, "mean_difference": -0.0975, "mean_absolute_difference_as_percent_of_the_mean_size": 2.0, "mean_absolute_difference_in_changes_between_members_as_percent_of_their_mean_size": 14.7}}}, {"quantity": "the adiabatic ionisation energy, in eV", "methods_and_checks": ["Single points in PySCF, in a triple-zeta basis with diffuse functions (quadruple zeta for CCSD(T)), on ωB97X-D3(BJ) structures, with a shared spin–orbit shift and, unless the value is vertical, zero-point energy. A member may never have been made. Each ion has the lowest form that any start reached. Other isomers weren't searched for, and may lie lower. The check that follows covers only the members that are marked as within it. On 23 measured adiabatic ionisation energies of transition metals' compounds (small oxides, carbonyls, Cp compounds and three monofluorides), ωB97M-V is off by a mean of 0.22 eV (2.9%), which passes the limit of 5% that was set beforehand, as do its trends."], "members": [{"member": "Mo(NtBu)H2 (X = H)", "note": "In the reference determinant of B2GP-PLYP-D3(BJ), Mo(NtBu)H2⁺ is a mixture of spins (⟨S²⟩ is 0.94, against 0.75 for a pure doublet), which makes B2GP-PLYP-D3(BJ) less sure.", "ωB97M-V": 6.84, "PBE0-D3(BJ)": 6.73, "r²SCAN-D4": 6.66, "B2GP-PLYP-D3(BJ)": 6.64, "CCSD(T)": 6.71}, {"member": "Mo(NtBu)Me2 (X = Me)", "ωB97M-V": 6.39, "PBE0-D3(BJ)": 6.26, "r²SCAN-D4": 6.14, "B2GP-PLYP-D3(BJ)": 6.1}, {"member": "Mo(NtBu)F2 (X = F)", "note": "In the reference determinant of B2GP-PLYP-D3(BJ), Mo(NtBu)F2⁺ is a mixture of spins (⟨S²⟩ is 0.90, against 0.75 for a pure doublet), which makes B2GP-PLYP-D3(BJ) less sure.", "ωB97M-V": 7.93, "PBE0-D3(BJ)": 7.84, "r²SCAN-D4": 7.63, "B2GP-PLYP-D3(BJ)": 7.76}, {"member": "Mo(NtBu)Cl2 (X = Cl)", "ωB97M-V": 7.97, "PBE0-D3(BJ)": 7.83, "r²SCAN-D4": 7.63, "B2GP-PLYP-D3(BJ)": 7.7}, {"member": "Mo(NtBu)Br2 (X = Br)", "ωB97M-V": 7.9, "PBE0-D3(BJ)": 7.72, "r²SCAN-D4": 7.52, "B2GP-PLYP-D3(BJ)": 7.54}, {"member": "Mo(NtBu)(NH2)2 (X = NH2, amido)", "note": "The methods disagree on the spin of Mo(NtBu)(NH2)2: the triplet is lower in PBE0-D3(BJ) and r²SCAN-D4, by up to 0.17 eV. The relaxed Mo(NtBu)(NH2)2 is taken as the singlet in every method.", "ωB97M-V": 6.16, "PBE0-D3(BJ)": 5.89, "r²SCAN-D4": 5.76, "B2GP-PLYP-D3(BJ)": 5.99}, {"member": "Mo(NtBu)(NMe2)2 (X = NMe2, dimethylamido)", "note": "The methods disagree on the spin of Mo(NtBu)(NMe2)2: the triplet is lower in PBE0-D3(BJ), by up to 0.02 eV. The relaxed Mo(NtBu)(NMe2)2 is taken as the singlet in every method.", "ωB97M-V": 5.68, "PBE0-D3(BJ)": 5.4, "r²SCAN-D4": 5.29, "B2GP-PLYP-D3(BJ)": 5.48}, {"member": "Mo(NtBu)(OH)2 (X = OH, hydroxo)", "note": "The methods disagree on the spin of Mo(NtBu)(OH)2: the triplet is lower in PBE0-D3(BJ) and r²SCAN-D4, by up to 0.09 eV. The relaxed Mo(NtBu)(OH)2 is taken as the singlet in every method.", "ωB97M-V": 6.8, "PBE0-D3(BJ)": 6.54, "r²SCAN-D4": 6.43, "B2GP-PLYP-D3(BJ)": 6.64}], "agreement": {"margin": 0.05, "all methods": {"on_each_member's_sign": {"agree": 8, "disagree": 0}, "on_each_pair's_order": {"agree": 25, "disagree": 0, "too_close_to_tell": 3}}, "PBE0-D3(BJ) against ωB97M-V": {"on_each_member's_sign": {"agree": 8, "disagree": 0}, "on_each_pair's_order": {"agree": 25, "disagree": 0, "too_close_to_tell": 3}, "mean_difference": -0.182, "mean_absolute_difference_as_percent_of_the_mean_size": 2.6, "mean_absolute_difference_in_changes_between_members_as_percent_of_their_mean_size": 8.7}, "r²SCAN-D4 against ωB97M-V": {"on_each_member's_sign": {"agree": 8, "disagree": 0}, "on_each_pair's_order": {"agree": 25, "disagree": 0, "too_close_to_tell": 3}, "mean_difference": -0.326, "mean_absolute_difference_as_percent_of_the_mean_size": 4.7, "mean_absolute_difference_in_changes_between_members_as_percent_of_their_mean_size": 8.5}, "B2GP-PLYP-D3(BJ) against ωB97M-V": {"on_each_member's_sign": {"agree": 8, "disagree": 0}, "on_each_pair's_order": {"agree": 25, "disagree": 0, "too_close_to_tell": 3}, "mean_difference": -0.227, "mean_absolute_difference_as_percent_of_the_mean_size": 3.3, "mean_absolute_difference_in_changes_between_members_as_percent_of_their_mean_size": 7.8}}}, {"quantity": "the adiabatic electron affinity, in eV", "methods_and_checks": ["Single points in PySCF, in a triple-zeta basis with diffuse functions (quadruple zeta for CCSD(T)), on ωB97X-D3(BJ) structures, with a shared spin–orbit shift and, unless the value is vertical, zero-point energy. A member may never have been made. Each ion has the lowest form that any start reached. Other isomers weren't searched for, and may lie lower. The check that follows covers only the members that are marked as within it. On 36 measured adiabatic electron affinities of transition metals' compounds (mostly oxides and carbonyls, with only two halides), ωB97M-V is off by a mean of 0.20 eV (9.8%), which passes the limit of 12% that was set beforehand, as do its trends."], "members": [{"member": "Mo(NtBu)H2 (X = H)", "ωB97M-V": 1.08, "PBE0-D3(BJ)": 1.04, "r²SCAN-D4": 1.1, "B2GP-PLYP-D3(BJ)": 0.94, "CCSD(T)": 1.03}, {"member": "Mo(NtBu)Me2 (X = Me)", "note": "The methods disagree on the spin of Mo(NtBu)Me2⁻: the quartet is lower in PBE0-D3(BJ) and r²SCAN-D4, by up to 0.05 eV. The relaxed Mo(NtBu)Me2⁻ is taken as the doublet in every method.", "ωB97M-V": 0.81, "PBE0-D3(BJ)": 0.61, "r²SCAN-D4": 0.64, "B2GP-PLYP-D3(BJ)": 0.83}, {"member": "Mo(NtBu)F2 (X = F)", "ωB97M-V": 1.29, "PBE0-D3(BJ)": 1.09, "r²SCAN-D4": 1.1, "B2GP-PLYP-D3(BJ)": 1.3}, {"member": "Mo(NtBu)Cl2 (X = Cl)", "note": "The methods disagree on the spin of Mo(NtBu)Cl2⁻: the quartet is lower in PBE0-D3(BJ) and r²SCAN-D4, by up to 0.05 eV. The relaxed Mo(NtBu)Cl2⁻ is taken as the doublet in every method.", "ωB97M-V": 1.59, "PBE0-D3(BJ)": 1.36, "r²SCAN-D4": 1.36, "B2GP-PLYP-D3(BJ)": 1.55}, {"member": "Mo(NtBu)Br2 (X = Br)", "note": "The methods disagree on the spin of Mo(NtBu)Br2⁻: the doublet is lower in B2GP-PLYP-D3(BJ), by up to 0.13 eV. The relaxed Mo(NtBu)Br2⁻ is taken as the quartet in every method.", "ωB97M-V": 1.7, "PBE0-D3(BJ)": 1.58, "r²SCAN-D4": 1.54, "B2GP-PLYP-D3(BJ)": 1.49}, {"member": "Mo(NtBu)(NH2)2 (X = NH2, amido)", "note": "The methods disagree on the spin of Mo(NtBu)(NH2)2: the triplet is lower in PBE0-D3(BJ) and r²SCAN-D4, by up to 0.17 eV. The relaxed Mo(NtBu)(NH2)2 is taken as the singlet in every method.", "ωB97M-V": 0.77, "PBE0-D3(BJ)": 0.77, "r²SCAN-D4": 0.78, "B2GP-PLYP-D3(BJ)": 0.67}, {"member": "Mo(NtBu)(NMe2)2 (X = NMe2, dimethylamido)", "note": "The methods disagree on the spin of Mo(NtBu)(NMe2)2: the triplet is lower in PBE0-D3(BJ), by up to 0.02 eV. The relaxed Mo(NtBu)(NMe2)2 is taken as the singlet in every method.", "ωB97M-V": 0.64, "PBE0-D3(BJ)": 0.61, "r²SCAN-D4": 0.61, "B2GP-PLYP-D3(BJ)": 0.4}, {"member": "Mo(NtBu)(OH)2 (X = OH, hydroxo)", "note": "The methods disagree on the spin of Mo(NtBu)(OH)2: the triplet is lower in PBE0-D3(BJ) and r²SCAN-D4, by up to 0.09 eV. The relaxed Mo(NtBu)(OH)2 is taken as the singlet in every method.", "ωB97M-V": 0.92, "PBE0-D3(BJ)": 0.93, "r²SCAN-D4": 0.92, "B2GP-PLYP-D3(BJ)": 0.85}], "agreement": {"margin": 0.05, "all methods": {"on_each_member's_sign": {"agree": 8, "disagree": 0}, "on_each_pair's_order": {"agree": 23, "disagree": 2, "too_close_to_tell": 3}}, "PBE0-D3(BJ) against ωB97M-V": {"on_each_member's_sign": {"agree": 8, "disagree": 0}, "on_each_pair's_order": {"agree": 25, "disagree": 0, "too_close_to_tell": 3}, "mean_difference": -0.101, "mean_absolute_difference_as_percent_of_the_mean_size": 9.4, "mean_absolute_difference_in_changes_between_members_as_percent_of_their_mean_size": 24.9}, "r²SCAN-D4 against ωB97M-V": {"on_each_member's_sign": {"agree": 8, "disagree": 0}, "on_each_pair's_order": {"agree": 25, "disagree": 0, "too_close_to_tell": 3}, "mean_difference": -0.0937, "mean_absolute_difference_as_percent_of_the_mean_size": 9.2, "mean_absolute_difference_in_changes_between_members_as_percent_of_their_mean_size": 25.8}, "B2GP-PLYP-D3(BJ) against ωB97M-V": {"on_each_member's_sign": {"agree": 8, "disagree": 0}, "on_each_pair's_order": {"agree": 25, "disagree": 1, "too_close_to_tell": 2}, "mean_difference": -0.0963, "mean_absolute_difference_as_percent_of_the_mean_size": 9.4, "mean_absolute_difference_in_changes_between_members_as_percent_of_their_mean_size": 24.8}}}, {"quantity": "the peak of the total cross section for ionisation by electrons, in Å²", "methods_and_checks": ["The binary-encounter-Bethe (BEB) model, on PySCF's Hartree–Fock orbitals with its threshold moved to DFT's ionisation energy, or on G₀W₀'s levels from ωB97X-D3(BJ). Both have core potentials beyond Ne. On 1 measured peak cross section of a transition metal's compound, BEB on Hartree–Fock's levels is off by 0.30 Å² (2.0%), but that is too few to judge."], "members": [{"member": "Mo(NtBu)H2 (X = H)", "BEB on Hartree–Fock's levels": 17.6, "BEB on G₀W₀'s levels": 20.3}, {"member": "Mo(NtBu)Me2 (X = Me)", "BEB on Hartree–Fock's levels": 23.3, "BEB on G₀W₀'s levels": 27.1}, {"member": "Mo(NtBu)F2 (X = F)", "BEB on Hartree–Fock's levels": 17.3, "BEB on G₀W₀'s levels": 20.4}, {"member": "Mo(NtBu)Cl2 (X = Cl)", "BEB on Hartree–Fock's levels": 22.0, "BEB on G₀W₀'s levels": 25.5}, {"member": "Mo(NtBu)Br2 (X = Br)", "BEB on Hartree–Fock's levels": 23.6, "BEB on G₀W₀'s levels": 27.3}, {"member": "Mo(NtBu)(NH2)2 (X = NH2, amido)", "note": "The methods disagree on the spin of Mo(NtBu)(NH2)2: the triplet is lower in PBE0-D3(BJ) and r²SCAN-D4, by up to 0.17 eV. The relaxed Mo(NtBu)(NH2)2 is taken as the singlet in every method.", "BEB on Hartree–Fock's levels": 23.5, "BEB on G₀W₀'s levels": 26.8}, {"member": "Mo(NtBu)(NMe2)2 (X = NMe2, dimethylamido)", "note": "The methods disagree on the spin of Mo(NtBu)(NMe2)2: the triplet is lower in PBE0-D3(BJ), by up to 0.02 eV. The relaxed Mo(NtBu)(NMe2)2 is taken as the singlet in every method.", "BEB on Hartree–Fock's levels": 33.9, "BEB on G₀W₀'s levels": 39.0}, {"member": "Mo(NtBu)(OH)2 (X = OH, hydroxo)", "note": "The methods disagree on the spin of Mo(NtBu)(OH)2: the triplet is lower in PBE0-D3(BJ) and r²SCAN-D4, by up to 0.09 eV. The relaxed Mo(NtBu)(OH)2 is taken as the singlet in every method.", "BEB on Hartree–Fock's levels": 20.8, "BEB on G₀W₀'s levels": 23.8}], "agreement": {"BEB on G₀W₀'s levels against BEB on Hartree–Fock's levels": {"on_each_member's_sign": {"agree": 8, "disagree": 0}, "on_each_pair's_order": {"agree": 26, "disagree": 2}, "mean_difference": 3.52, "mean_absolute_difference_as_percent_of_the_mean_size": 15.5, "mean_absolute_difference_in_changes_between_members_as_percent_of_their_mean_size": 14.7}}}, {"quantity": "the mean static electronic polarisability, in Å³", "methods_and_checks": ["ωB97M-V without its VV10 term, in PySCF, with all electrons in x2c-TZVPPall and diffuse functions. The polarisability is the electronic part alone, from the dipole in small static fields. The check that follows covers only the members that are marked as within it. On 16 measured polarisabilities (of hydrides, halides, three metallocenes and OsO4), ωB97M-V is off by a mean of 0.31 Å³ (3.6%), which passes the limit of 6% that was set beforehand, as do its trends."], "members": [{"member": "Mo(NtBu)H2 (X = H)", "ωB97M-V": 16.4}, {"member": "Mo(NtBu)Me2 (X = Me)", "ωB97M-V": 20.2}, {"member": "Mo(NtBu)F2 (X = F)", "ωB97M-V": 14.6}, {"member": "Mo(NtBu)Cl2 (X = Cl)", "ωB97M-V": 19.5}, {"member": "Mo(NtBu)Br2 (X = Br)", "ωB97M-V": 22.0}, {"member": "Mo(NtBu)(NH2)2 (X = NH2, amido)", "note": "The methods disagree on the spin of Mo(NtBu)(NH2)2: the triplet is lower in PBE0-D3(BJ) and r²SCAN-D4, by up to 0.17 eV. The relaxed Mo(NtBu)(NH2)2 is taken as the singlet in every method.", "ωB97M-V": 19.4}, {"member": "Mo(NtBu)(NMe2)2 (X = NMe2, dimethylamido)", "note": "The methods disagree on the spin of Mo(NtBu)(NMe2)2: the triplet is lower in PBE0-D3(BJ), by up to 0.02 eV. The relaxed Mo(NtBu)(NMe2)2 is taken as the singlet in every method.", "ωB97M-V": 27.8}, {"member": "Mo(NtBu)(OH)2 (X = OH, hydroxo)", "note": "The methods disagree on the spin of Mo(NtBu)(OH)2: the triplet is lower in PBE0-D3(BJ) and r²SCAN-D4, by up to 0.09 eV. The relaxed Mo(NtBu)(OH)2 is taken as the singlet in every method.", "ωB97M-V": 17.0}]}]}